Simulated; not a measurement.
{"formula": "Na4Pa3NbN8", "space_group": "R-3m", "property": "spin–orbit splittings at the band edges", "method": {"name": "r²SCAN with spin–orbit coupling", "program": "dft", "known_error": "In our tests on 11 semiconductors with no atom heavier than tellurium, r²SCAN's split-off energies were typically 5% under the measured ones (in Carrier and Wei, arXiv:cond-mat/0403409), while its gaps are usually too narrow, and its spin splittings have had only one test against measurement (Sakano et al., arXiv:1205.3005)."}, "notes": ["The bands, and so the gap, were made self-consistent with spin–orbit coupling, with no atom moved.", "The crystal has an inversion, which with time reversal keeps every level twofold, so no band's spins are split.", "Coordinates of k are in the reciprocal axes of the conventional cell.", "The remaining notes are on the crystal's structure and ground state.", "Few compounds of Pa have been made, so a missing competing phase is likelier than usual.", "The gap in r²SCAN is typically 20 to 30% too narrow, by our tests.", "With spin–orbit coupling a gap in r²SCAN is usually too narrow, so it needn't be nearer the real one than the gap without."], "values": {"r²SCAN_gap_without_the_coupling_eV": 1.71, "r²SCAN_gap_with_the_coupling_eV": 1.29, "valence_top_at": "zone-boundary point k = (0, 0, 1.5)", "conduction_bottom_at": "zone-boundary point k = (0, 0.5, 1)", "valence_spin_splitting_meV": 0, "valence_spin_splitting_coefficient_α_eV_Å": 0, "conduction_spin_splitting_meV": 0, "conduction_spin_splitting_coefficient_α_eV_Å": 0}, "structure": {"cell": {"a": 6.916, "c": 16.926}, "sites": [["Na", "3a", 0, 0, 0], ["Na", "9e", 0.5, 0, 0], ["Pa", "9d", 0.5, 0, 0.5], ["Nb", "3b", 0, 0, 0.5], ["N", "6c", 0, 0, 0.23], ["N", "18h", 0.1588, 0.8412, 0.5623]], "relaxed_in": "r²SCAN", "starting_structure": "a calculated one from the Alexandria database"}, "ground_state": {"method": "r²SCAN", "program": "dft", "energy_above_hull_meV_per_atom": 41, "magnetic_order": "none"}, "notes_on_the_results": {"notes": ["Without the coupling, the valence edge at the zone-boundary point k = (0, 0, 1.5) has three levels within 176 meV. With it, the second pair of levels there lies 381 meV lower than the first, and the third 739 meV lower. The closest fit to one threefold level has a split-off energy of 533 meV. That doesn't count as a value, since the fit misses one of the levels by 141 meV.", "Without the coupling, the conduction edge isn't a threefold level that lies clear of the other bands, so it gets no split-off energy."]}, "run_times": {"this_property": ["r²SCAN+SOC single point with band energies (16 atoms, 50 k-points, with a search for the band edges over many further k-points): 19 s on 16 vCPUs (Intel Xeon)."]}}